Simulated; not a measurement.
{"formula": "Y2NiZn16", "space_group": "R3m", "property": "optical response and colour of a metal", "method": {"name": "r²SCAN", "program": "dft", "known_error": "In our tests on 21 metals, its reflectance near 633 nm missed the measured one by 4 percentage points in the median, but by 19 to 28 in copper, TiN and AuAl₂, and in an earlier test by 38 in VN."}, "notes": ["The spectrum is that of independent particles, without local fields or spin–orbit coupling. The free electrons' damping isn't calculated, but taken as 0.1 eV. The transitions between bands are smeared by 0.1 eV, and their lifetimes, which would smooth peaks and dips, are left out.", "A reflectance is a flat surface's at normal incidence, and the colour is that of its mirror reflection in daylight. They and ε are means over polarisations. The film is free-standing and has that mean ε, and the sunlight is AM1.5G. The sphere is far smaller than the wavelength, and a value for a range is a mean over photon energy. The dip is the lowest clear local minimum from 390 to 750 nm, and its place is only rough.", "The lowest plasmon is taken as the first energy at which ε₁ rises through zero with an ε₂ under 2, or under 5 if that zero is sharp. The strongest peak of energy loss can lie far higher. Over 8 eV ε₁ often grazes zero, so the plasmon can be many eV wide, and another zero could have counted. Its energy hasn't been tested against measurement."], "structure": {"cell": {"a": 8.803, "c": 12.932}, "sites": [["Y", "3a", 0, 0, 0], ["Y", "3a", 0, 0, 0.3311], ["Ni", "3a", 0, 0, 0.5645], ["Zn", "3a", 0, 0, 0.7595], ["Zn", "9b", 0.1617, 0.8383, 0.4956], ["Zn", "9b", 0.1652, 0.8348, 0.1493], ["Zn", "9b", 0.1709, 0.8291, 0.8442], ["Zn", "18c", 0.0442, 0.3773, 0.3284]], "relaxed_in": "r²SCAN", "starting_structure": "a calculated one from the Alexandria database"}, "values": {"unscreened_plasma_energy_of_free_electrons_eV": 3.55, "least_unscreened_plasma_energy_over_polarisations_eV": 3.38, "polarisation_of_plasmon_and_onset": "along c", "lowest_plasmon_eV": 13.03, "interband_onset_eV": null, "reflectance_percent": {"450 nm": 61, "550 nm": 54, "633 nm": 58, "650 nm": 58}, "permittivity_at_633_nm": {"ε1": -3.4, "ε2": 21}, "dip_in_reflectance": {"wavelength_nm": 570, "reflectance_percent": 54}, "interband_ε2": {"0.5 eV": 128, "0.75 eV": 64, "1 eV": 40, "1.25 eV": 29, "1.5 eV": 26, "2 eV": 20, "3 eV": 18, "5 eV": 6.7}, "plasmonic_quality_−ε1/ε2_at_633_nm": 0.17, "colour_CIELAB": {"L*": 79, "a*": 2, "b*": -4, "C*": 5}, "sunlight_absorbed_by_an_opaque_piece_percent": 35, "daylight_through_a_10_nm_film_percent": 20, "width_of_hyperbolic_range_eV": 0.0, "absorption_of_a_small_sphere_in_water_um2_per_um3": {"400 to 700 nm": 12, "700 to 1350 nm": 4.7}, "mean_interband_ε2_from_800_to_2500_nm": 50}, "ground_state": {"method": "r²SCAN", "program": "dft", "energy_above_hull_meV_per_atom": 25, "magnetic_order": "none"}, "notes_on_the_results": {"notes": ["The free electrons' plasma energy is 3.55 eV (3.4 across c and 3.9 along c). The plasmon is given for light polarised along c, where the crystal conducts best. That polarisation's ε₁ first rises through zero at 2.25 eV, but with an ε₂ of 19 that is too damped to count as a plasmon. The lowest zero that is sharp, or has little loss, is the plasmon at 13.03 eV.", "For light polarised along c, the ε₂ of the transitions between bands is already over 1 at 0.3 eV, the lowest energy that is looked at, so no onset is given. A clear window, in which it stays under 1 just above the plasmon, is looked for only where the plasmon lies under 5 eV.", "At 633 nm, depending on the polarisation, it reflects 56% across c and 60% along c, a contrast of 4 points.", "The absorption of a small sphere of it in water has no strong, clear peak between 0.5 and 5 eV, but rises to 63 μm² per μm³ by 5 eV. The sphere's plasmon needs ε₁ near −3.5 and a small ε₂.", "From 2.31 eV to 2.47 eV, ε₁ is negative for one polarisation and positive for another, and that is the widest of several such stretches. But to count as hyperbolic it has to be larger in size than ε₂ in both, and no such range is 0.05 eV wide. Within that stretch it comes nearest at 2.42 eV, where ε is −1.4 + 23i across c and 1.2 + 23i along c."]}, "run_times": {"this_property": ["r²SCAN single point with independent-particle optics (19 atoms, 200 k-points, 220 bands, k·p interpolation between the k-points): 3.5 min on 4 vCPUs (AMD EPYC)."]}}